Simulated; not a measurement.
{"formula": "Sr2RuIrIn4", "space_group": "Amm2", "property": "Mössbauer parameters", "of": {"nucleus": "99Ru"}, "method": {"name": "r²SCAN", "program": "dft", "known_error": "In our tests its isomer shifts missed 11 measured ones by 0.06 mm/s on average, of a range of 1.9."}, "notes": ["The parameters are for atoms at rest. Velocities are for the γ ray of 89.4 keV. The coupling is eQVzz, for the excited level's tabulated quadrupole moment Q of +231 mb (Stone, IAEA, INDC(NDS)-0833, 2021).", "The isomer shift is against Ru metal, from the density at the nucleus by a straight line that is fitted to the measured shifts of 11 sites. Four of those are complex ions, which we calculated in salts of our own choice. We haven't compared this nucleus's calculated couplings with measured ones.", "Spin–orbit coupling is left out, which can move the gradients at and beside Ir and In. In our tests it moved some heavy elements' by next to nothing, and Bi's in Bi₂Se₃ by over half."], "values": {"sites": {"Ru": {"isomer_shift_mm_per_s": -0.42, "quadrupole_coupling_mm_per_s": -0.4, "Vzz_1e21_V_per_m2": -5.2, "asymmetry": 0.14, "Vzz_axis": "along a"}}}, "structure": {"cell": {"a": 8.019, "b": 4.326, "c": 11.221}, "sites": [["Sr", "2a", 0, 0, 0], ["Sr", "2b", 0.5, 0, 0.1167], ["Ru", "2a", 0, 0, 0.2754], ["Ir", "2b", 0.5, 0, 0.8394], ["In", "4c", 0.1954, 0, 0.7137], ["In", "4c", 0.3024, 0, 0.3995]], "relaxed_in": "r²SCAN", "starting_structure": "a calculated one from the Open Quantum Materials Database"}, "ground_state": {"method": "r²SCAN", "program": "dft", "energy_above_hull_meV_per_atom": 105, "magnetic_order": "none"}, "notes_on_the_results": {"notes": ["By Löwdin's projections, Ru's d orbitals hold 7.67 electrons, and dxy + dx²−y² − (dxz + dyz)/2 − dz² is +0.06, with z along the axis of Vzz. These counts move charge from anions to cations, so they compare only between sites with like neighbours, and to about 0.03 electron. A positive imbalance makes Vzz more positive, but uneven p orbitals, which aren't counted, often outweigh it."]}, "run_times": {"this_property": ["r²SCAN single point with electric field gradients, 2 runs (8 atoms): 14 s (960 k-points) and 68 s (2,160 k-points) on 16 vCPUs.", "r²SCAN single point (8 atoms, 432 k-points): 71 s on 4 vCPUs (Intel Xeon).", "Together these used 27 vCPU-minutes."]}}